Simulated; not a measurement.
{"formula": "Ca3Mn2O7", "space_group": "I4/mmm", "property": "shifts of the vibrations at Γ with pressure", "method": {"name": "harmonic modes at Γ, from force constants by displacements in r²SCAN+U, in cells with 2% less and more volume, with the shape and atoms relaxed, in the same magnetic order", "program": "The DFT code, with our own scripts for the modes and their slopes", "known_error": "We haven't tested a magnet's slopes against measurement, but in 14 insulators without moments, half of 62 measured slopes, all under 10 cm⁻¹ per GPa, were met within 0.4."}, "notes": ["A Grüneisen parameter is −d ln ν/d ln V, and a slope is that times the frequency over the bulk modulus, both at zero pressure and 0 K.", "In our tests, two codes' Grüneisen parameters differed by up to 0.15 for lines above 170 cm⁻¹, and mostly by up to 0.4 for those from 90 to 150, and none under 90 was compared. For a line near 90 cm⁻¹ that pressure softens fast, they were −5.9 and −4.4.", "Polar modes are taken at their transverse frequencies.", "The magnetic order lowers the symmetry, and so splits some lines. Their means are given.", "Wavevectors q are in the reciprocal axes of the conventional cell.", "The remaining notes are on the crystal's structure and ground state.", "A real form can lie above another if it is made at high pressure or temperature. DFT can also misrank two forms, as r²SCAN puts rutile above anatase, and hcp Co above bcc.", "In our tests on oxides, the gap in r²SCAN with a U missed measured ones by 0.5 eV on average, and was about as often too wide as too narrow.", "r²SCAN+U can choose the wrong magnetic order, or give one to a crystal that really has none."], "caution": "Some of these results are doubtful; see the notes after them.", "structure": {"cell": {"a": 3.713, "c": 19.227}, "sites": [["Ca", "2a", 0, 0, 0], ["Ca", "4e", 0, 0, 0.1844], ["Mn", "4e", 0, 0, 0.4007], ["O", "2b", 0, 0, 0.5], ["O", "4e", 0, 0, 0.3028], ["O", "8g", 0, 0.5, 0.098]], "relaxed_in": "r²SCAN+U (U = 1.7 eV on Mn)", "starting_structure": "a calculated one from the Materials Project"}, "values": {"highest_mode_slope_cm-1_per_GPa": 6.7, "highest_mode_gruneisen_parameter": 1.58, "least_gruneisen_parameter_of_modes_from_50_cm-1": 0.8, "modes": [{"frequency_cm-1": 112, "symmetry": "Eu", "allowed_in": "infrared", "gruneisen_parameter": 5.8, "slope_cm-1_per_GPa": 3.8, "kinetic_energy_and_motion": "Ca 94%"}, {"frequency_cm-1": 124, "symmetry": "Eg", "allowed_in": "Raman", "gruneisen_parameter": 0.8, "slope_cm-1_per_GPa": 0.6, "kinetic_energy_and_motion": "Ca 45%, Mn 28%, O 27%"}, {"frequency_cm-1": 164, "symmetry": "Eu", "allowed_in": "infrared", "gruneisen_parameter": 3.2, "slope_cm-1_per_GPa": 3.1, "kinetic_energy_and_motion": "Ca 64%, O 28%"}, {"frequency_cm-1": 182, "symmetry": "Eg", "allowed_in": "Raman", "gruneisen_parameter": 3.18, "slope_cm-1_per_GPa": 3.4, "kinetic_energy_and_motion": "Ca 48%, O 34%, Mn 18%"}, {"frequency_cm-1": 203, "symmetry": "A2u", "allowed_in": "infrared", "gruneisen_parameter": 2.94, "slope_cm-1_per_GPa": 3.5, "kinetic_energy_and_motion": "Ca 74%, O 16%"}, {"frequency_cm-1": 231, "symmetry": "A1g", "allowed_in": "Raman", "gruneisen_parameter": 2.4, "slope_cm-1_per_GPa": 3.2, "kinetic_energy_and_motion": "Mn 49%, O 43%"}, {"frequency_cm-1": 257, "symmetry": "Eu", "allowed_in": "infrared", "gruneisen_parameter": 1.1, "slope_cm-1_per_GPa": 1.7, "kinetic_energy_and_motion": "O 96%"}, {"frequency_cm-1": 265, "symmetry": "Eu", "allowed_in": "infrared", "gruneisen_parameter": 1.37, "slope_cm-1_per_GPa": 2.1, "kinetic_energy_and_motion": "O 98%"}, {"frequency_cm-1": 273, "symmetry": "A2u", "allowed_in": "infrared", "gruneisen_parameter": 1.9, "slope_cm-1_per_GPa": 3.0, "kinetic_energy_and_motion": "Ca 83%"}, {"frequency_cm-1": 273, "symmetry": "B2u", "allowed_in": "neither Raman nor infrared", "gruneisen_parameter": 1.33, "slope_cm-1_per_GPa": 2.1, "kinetic_energy_and_motion": "O 100%"}, {"frequency_cm-1": 281, "symmetry": "Eg", "allowed_in": "Raman", "gruneisen_parameter": 1.43, "slope_cm-1_per_GPa": 2.4, "kinetic_energy_and_motion": "O 93%"}, {"frequency_cm-1": 286, "symmetry": "B1g", "allowed_in": "Raman", "gruneisen_parameter": 1.31, "slope_cm-1_per_GPa": 2.2, "kinetic_energy_and_motion": "O 100%"}, {"frequency_cm-1": 291, "symmetry": "A1g", "allowed_in": "Raman", "gruneisen_parameter": 1.82, "slope_cm-1_per_GPa": 3.1, "kinetic_energy_and_motion": "Ca 87%"}, {"frequency_cm-1": 327, "symmetry": "Eu", "allowed_in": "infrared", "gruneisen_parameter": 1.82, "slope_cm-1_per_GPa": 3.5, "kinetic_energy_and_motion": "Mn 54%, O 43%"}, {"frequency_cm-1": 333, "symmetry": "Eg", "allowed_in": "Raman", "gruneisen_parameter": 1.53, "slope_cm-1_per_GPa": 3.0, "kinetic_energy_and_motion": "O 50%, Mn 49%"}, {"frequency_cm-1": 369, "symmetry": "A2u", "allowed_in": "infrared", "gruneisen_parameter": 1.12, "slope_cm-1_per_GPa": 2.4, "kinetic_energy_and_motion": "Mn 53%, O 46%"}, {"frequency_cm-1": 458, "symmetry": "A1g", "allowed_in": "Raman", "gruneisen_parameter": 1.11, "slope_cm-1_per_GPa": 3.0, "kinetic_energy_and_motion": "O 72%, Mn 24%"}, {"frequency_cm-1": 534, "symmetry": "A2u", "allowed_in": "infrared", "gruneisen_parameter": 2.03, "slope_cm-1_per_GPa": 6.3, "kinetic_energy_and_motion": "O 96%; stretches Mn–O"}, {"frequency_cm-1": 599, "symmetry": "Eg", "allowed_in": "Raman", "gruneisen_parameter": 2.62, "slope_cm-1_per_GPa": 9.2, "kinetic_energy_and_motion": "O 96%; stretches Mn–O"}, {"frequency_cm-1": 607, "symmetry": "Eu", "allowed_in": "infrared", "gruneisen_parameter": 2.51, "slope_cm-1_per_GPa": 8.9, "kinetic_energy_and_motion": "O 96%; stretches Mn–O"}, {"frequency_cm-1": 655, "symmetry": "A1g", "allowed_in": "Raman", "gruneisen_parameter": 1.3, "slope_cm-1_per_GPa": 5.0, "kinetic_energy_and_motion": "O 85%; stretches Mn–O"}, {"frequency_cm-1": 727, "symmetry": "A2u", "allowed_in": "infrared", "gruneisen_parameter": 1.58, "slope_cm-1_per_GPa": 6.7, "kinetic_energy_and_motion": "O 95%; stretches Mn–O"}], "bulk_modulus_GPa": 171, "percent_change_of_axes_for_1_percent_of_volume": {"a": 0.33, "c": 0.34}}, "ground_state": {"method": "r²SCAN+U", "program": "dft", "energy_above_hull_meV_per_atom": 24, "magnetic_order": "antiferromagnetic"}, "notes_on_the_results": {"notes": ["Its harmonic spectrum, by frozen waves, has a mode of 163i cm⁻¹ at q = (1/2, 1/2, 0), so the crystal may distort at 0 K, and all of this is for the undistorted structure.", "The remaining notes are on the crystal's structure and ground state.", "Another structure of this formula, a measured one (COD 2012432) in space group Cmc2_1, lies 18 meV per atom below the crystal."]}, "run_times": {"this_property": ["r²SCAN+U relaxation in a fixed cell, 6 runs (24 atoms, 189 k-points, spin-polarised): from 18 s (2 steps) to 44 s (4 steps) on 16 vCPUs (AMD EPYC), summing to 2.8 min.", "r²SCAN+U finite-difference Γ-point phonons with their ground state, 3 runs (24 atoms, 120 k-points, spin-polarised): 3.0 to 6.2 min each on 16 vCPUs, summing to 13 min.", "Together these used 4.2 vCPU-hours."]}}